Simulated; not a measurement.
{"formula": "RbFeSe2", "space_group": "C2/c", "property": "lattice thermal conductivity", "of": {"temperature_K": 300}, "method": {"name": "the phonons' Boltzmann equation with three-phonon, four-phonon and isotope scattering but none by spins, and wave-like tunnelling between branches, on forces from r²SCAN+rVV10", "program": "The DFT code, phono3py 4.13 and FourPhonon 1.3, with our own scripts for the force constants", "known_error": "In our test of r²SCAN near 300 K on 44 crystals that are bonded in three dimensions, it lay typically 13% above single crystals' measured values and 50% above polycrystals', and one in ten was off by a factor of 2. None of those was a metal or a magnet, or held hydrogen."}, "notes": ["The crystal is taken as perfectly ordered, and any mixing of its elements on one kind of site, as in a solid solution, would usually lower the conductivity, and greatly if their masses differ widely.", "The conductivity is a mean over directions, for the perfect lattice as it is at 0 K, whether or not that survives to this temperature.", "The force constants were fitted to the forces in 178 randomly displaced supercells, with Born charges found by perturbation theory with PBEsol+U, on the crystal as relaxed in that, with a U of 3.5 eV on Fe.", "The forces are those of the antiferromagnetic state that was calculated, at 0 K. Heat that the spins carry is left out, and so is their scattering of phonons. That scattering would lower the lattice's part, above all where the spins are disordered. In our test at 300 K, MnF₂, MnO and MnTe, and NiO and Fe₂O₃ with a U, came out at 0.7 to 1.4 times their measured conductivities, but Cr₂O₃ at 3.4 times.", "The strongest bonds set the cubic forces' share, which says little of a loosely held atom.", "The carriers' medians are weighted by the heat that each mode carries, and that of the free path needn't be the product of the other two. These medians follow whichever modes still carry the heat, so more scattering can raise them.", "The carriers' speed along a direction is only its part that way, and the figures that name no direction are of the mean.", "Branches are counted from the lowest at each wavevector.", "The phonons' mesh has 1,170 wavevectors, and a listed mode's share of the heat is that of all its equivalent wavevectors together. The modes nearest Γ also stand for the longer waves that the mesh misses, so their shares, and those of the lowest frequencies, depend on the mesh. The four-phonon rates are sampled at random, so the lifetime and share of a mode that is scattered mostly that way can be far off.", "Tunnelling between branches is in the conductivity, and is left out of the shares of the heat and of the medians.", "The heat capacity and the diffusivity too are the vibrations' alone.", "Wavevectors q are in the reciprocal axes of the conventional cell. After ≡ comes the shortest equivalent one.", "The remaining notes are on the crystal's structure and ground state.", "Without a U, the gap in r²SCAN+rVV10 of a compound with moments on an open d shell can be several times too narrow.", "r²SCAN+rVV10 can choose the wrong magnetic order, or give one to a crystal that really has none."], "caution": "Some of these results are doubtful; see the notes after them.", "values": {"conductivity_W_per_m_K": 1.3, "conductivity_by_axis_W_per_m_K": {"a": 0.98, "b": 0.56, "c": 2.5}, "principal_conductivities_W_per_m_K": [0.56, 0.79, 2.5], "isotopically_pure_conductivity_W_per_m_K": 1.3, "conductivity_in_100_nm_grains_W_per_m_K": 1.1, "conductivity_by_axis_within_one_100_nm_grain_W_per_m_K": {"a": 0.83, "b": 0.48, "c": 2.3}, "frequency_below_which_heat_is_carried_in_100_nm_grains_cm-1": {"50%": 51, "90%": 249}, "percent_of_heat_by_the_lowest_three_branches_in_100_nm_grains": 50, "lattice_thermal_diffusivity_mm2_per_s": 0.96, "isochoric_heat_capacity_MJ_per_m3_K": 1.36, "heat_carriers": {"median_free_path_nm": 6.9, "median_speed_km_per_s": 1.6, "median_lifetime_ps": 4.2, "percent_of_heat_capacity_that_carries_half_the_heat": 3.8}, "heat_carriers_along_the_best_direction": {"median_speed_km_per_s": 1.4, "median_lifetime_ps": 3.4, "percent_of_heat_capacity_that_carries_half_the_heat": 4.5}, "heat_carriers_along_the_worst_direction": {"median_speed_km_per_s": 1.1, "median_lifetime_ps": 5.9, "percent_of_heat_capacity_that_carries_half_the_heat": 0.68}, "frequency_below_which_heat_is_carried_cm-1": {"50%": 42, "90%": 212}, "percent_of_heat_by_frequency_cm-1": {"0 to 50": 55, "50 to 100": 20, "100 to 150": 11, "150 to 200": 3, "200 to 250": 2, "250 to 300": 8}, "percent_of_heat_by_branch": {"1": 23, "2": 15, "3": 18, "4": 5, "5": 2, "6": 2, "7 to 24": 35}, "modes_that_carry_the_most_heat": [{"branch": 3, "at": "q = (1/9, 0, 0)", "equivalent_wavevectors": 2, "frequency_cm-1": 14, "speed_km_per_s": 2.5, "lifetime_ps": 54, "percent_of_heat": 1.6}, {"branch": 3, "at": "q = (0, 1/5, 1/13)", "equivalent_wavevectors": 4, "frequency_cm-1": 20, "speed_km_per_s": 3.2, "lifetime_ps": 18, "percent_of_heat": 1.5}, {"branch": 3, "at": "q = (0, 0, 1/13)", "equivalent_wavevectors": 2, "frequency_cm-1": 18, "speed_km_per_s": 3.7, "lifetime_ps": 19, "percent_of_heat": 1.1}, {"branch": 1, "at": "q = (1/9, 1/5, −1/13)", "equivalent_wavevectors": 4, "frequency_cm-1": 10, "speed_km_per_s": 1.6, "lifetime_ps": 48, "percent_of_heat": 1.0}, {"branch": 1, "at": "q = (0, 0, 1/13)", "equivalent_wavevectors": 2, "frequency_cm-1": 4, "speed_km_per_s": 1.4, "lifetime_ps": 110, "percent_of_heat": 0.9}, {"branch": 1, "at": "q = (1/9, 0, −1/13)", "equivalent_wavevectors": 2, "frequency_cm-1": 10, "speed_km_per_s": 1.9, "lifetime_ps": 55, "percent_of_heat": 0.9}, {"branch": 3, "at": "q = (0, 1/5, 0)", "equivalent_wavevectors": 2, "frequency_cm-1": 15, "speed_km_per_s": 2.7, "lifetime_ps": 22, "percent_of_heat": 0.8}, {"branch": 3, "at": "q = (1/9, 1/5, 0)", "equivalent_wavevectors": 4, "frequency_cm-1": 20, "speed_km_per_s": 2.6, "lifetime_ps": 13, "percent_of_heat": 0.8}], "heat_capacity_weighted_anharmonic_linewidth_percent_of_frequency": 2.5, "cubic_forces_at_classical_thermal_displacements_percent_of_harmonic": 23, "four_phonon_percent_of_heat_carrying_phonons_scattering": 16, "tunnelling_percent_of_conductivity": 7}, "structure": {"cell": {"a": 7.384, "b": 11.986, "c": 5.688, "beta": 112.84}, "sites": [["Rb", "4e", 0, 0.141, 0.25], ["Fe", "4e", 0, 0.5025, 0.25], ["Se", "8f", 0.1962, 0.3893, 0.1027]], "relaxed_in": "r²SCAN+rVV10", "starting_structure": "a calculated one from the Materials Project"}, "ground_state": {"method": "r²SCAN+rVV10", "program": "dft", "energy_above_hull_meV_per_atom": 0, "magnetic_order": "antiferromagnetic"}, "notes_on_the_results": {"notes": ["The direction of the lowest principal value lies along b.", "The conductivity would be 24% higher without four-phonon scattering, and 2% lower in the relaxation-time approximation.", "Our own correction for the longest sound waves, which phono3py's mesh samples poorly, gives 6% of the conductivity.", "The grains' walls are taken to scatter every phonon. The conductivity in grains includes 0.09 W/(m K) of tunnelling, which was calculated again with the walls' scattering added to the modes' widths. The values by axis within one grain include tunnelling.", "Tunnelling isn't calculated again for the mean values without four-phonon scattering and with one isotope of each element, but is held at 0.09 W/(m K).", "By the fitted force constants, the lowest optical mode at Γ is 43 cm⁻¹, with 79% of its kinetic energy on Se and 21% on Rb; and the lowest mode of the waves that double the cell, at the zone-boundary point q = (1, 0, 0) ≡ (0, 1, 0), is 14 cm⁻¹, with 57% of its kinetic energy on Se, 22% on Rb and 20% on Fe. Under 40 cm⁻¹ the fit can be off by tens of cm⁻¹, and can hide a weak instability. A mode can be low because its atoms are heavy, so these shares needn't show which atom is held most loosely.", "A separate calculation of its harmonic spectrum, by frozen waves, found no imaginary mode at its own wavevectors."]}, "run_times": {"this_property": ["Drawing of randomly displaced supercells: 1 s on 4 vCPUs (AMD EPYC).", "r²SCAN+rVV10 single point, 182 runs (spin-polarised): from 10 s (24 atoms, 12 k-points) to 53 s (40 atoms, 16 k-points) on 16 vCPUs (AMD EPYC), summing to 72 min.", "PBEsol+U single point, 2 runs (8 atoms, spin-polarised): 13 s (45 k-points) and 26 s (200 k-points) on 4 vCPUs (AMD EPYC).", "PBEsol+U relaxation (8 atoms, 45 k-points, spin-polarised, 5 steps): 25 s on 4 vCPUs (AMD EPYC).", "PBEsol+U single point with band energies, 2 runs (8 atoms, 200 k-points, spin-polarised): 17 s (bands at 39 k-points) and 22 s (bands at 98 k-points) on 16 vCPUs (AMD EPYC).", "PBEsol+U single point with band energies (8 atoms, 200 k-points, bands at 26 k-points, spin-polarised): 37 s on 4 vCPUs (AMD EPYC).", "PBEsol+U DFPT permittivity and Born charges with their ground state (8 atoms, 120 k-points, further k-points of its own for the field's response, spin-polarised): 50 s on 16 vCPUs (AMD EPYC).", "phono3py and FourPhonon, phonon Boltzmann transport with three-phonon scattering and randomly sampled four-phonon processes, after a fit of force constants to given forces (8 atoms, 1,170 three-phonon q-points): 4.8 min on 16 vCPUs (AMD EPYC).", "Together these used 21 vCPU-hours."]}}